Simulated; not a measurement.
{"material": "amorphous SiO₂ on InGaAs₂", "family": "amorphous oxides melted in DFT on cubic channels", "design": {"channel": "InGaAs2", "host": "Si", "guest": null, "share": 0.4, "nitrogen": 0}, "what": "one periodic stack of amorphous SiO₂ and InGaAs₂(001), with two interfaces", "formula": "Ga24In24As40O118Si53", "method": "A stack is periodic, with two abrupt interfaces on InGaAs₂(001), and has no native oxide, interlayer, hydrogen or fixed charge. Both of the channel's faces end in Ga and In. The insulator has just enough extra anions to take the electrons of the faces' cut bonds. The channel is an unstrained, ordered cell of eight atoms, and not a random alloy. The insulator was first melted and quenched between the faces by the learned potential PET-MAD. It was melted again by Langevin dynamics in r²SCAN (420 eV, Γ point, steps of 3 fs, every mass set to 25 u), for 3.6 ps at 4500 K, and cooled over 8.1 ps. The channel was held as the potential had left it, and its outer three planes were freed below 1100 K. Then r²SCAN relaxed it for up to about eight steps at one k-point, with the channel's inner planes held, and lined up the two sides by the potentials at their atoms. The insulator's edges are medians over 6 cells of the glass alone, which PET-MAD quenched and r²SCAN relaxed. They are from PBE0 with 1/ε∞ of exact exchange, in one snapshot of PET-MAD's zero-point and 300 K vibrations. The channel's edges are HSE06's at r²SCAN's lattice, with the valence edge raised as spin–orbit coupling raises r²SCAN's. The code is our DFT code, but for the channel's lattice and spin–orbit shift and the glass's ε∞, which are VASP's.", "check_against_measurements": {"summary": "This method failed its check, on eight pairs whose measured values were already known, all by internal photoemission in one group. The insulator's conduction edge over the channel's valence edge was 0.46 eV off about its mean miss (root mean square), where 0.35 was asked. The same stacks gave about 0.6 without the DFT melt, and one value for every pair would give 0.22. The edge lay 0.4 eV too low on silicon, on average, with ZrO₂'s 0.9 eV too low, and 0.4 eV too high on Ge and GaAs. Barriers for holes weren't scored. The channel's gap, which the barrier for electrons subtracts, is unchecked, as are the density, the permittivity and the bonds.", "properties": {}}, "caveats": ["The channel's faces keep much of the shape that the potential gave them. In trials, about three quarters of silicon's bonds to the insulator outlasted the DFT melt, and a third of Ge's and GaAs's. A silica-rich glass may melt only in part, as half or more of a silica layer's bonds outlasted it too.", "A stack has a gap if r²SCAN gives it over 0.3 eV at its one k-point. The others are averaged in, and the mean is unsound if they are the majority.", "By our own rule, a cell is partly crystallised if its cations' strongest Bragg peak is over half a perfect crystal's. Glassy ones have 0.15 to 0.4 of it, and some lie between.", "The hybrid's gaps of these glasses can miss those of real films by about 2 eV either way. Silica's is 9.9 eV against a measured 8.9 (Afanas'ev and Stesmans, 2000)."], "this_stack": {"electron_barrier_ev": 4.512, "hole_barrier_ev": 4.798, "r2scan_gap_at_one_k_point_ev": 1.128}, "mean_of_all_stacks": {"electron_barrier_ev": 4.566, "hole_barrier_ev": 4.743, "percent_with_a_gap": 75.0}, "partly_crystallised": false, "strongest_bragg_peak_of_the_cations": 0.19, "mean_atom_of_the_channel_faces": {"bonds_to_insulator_anions": 2.125, "bonds_to_insulator_cations": 0.0, "bonds_along_the_face": 0.0, "share_with_under_four_bonds": 0.188}, "largest_force_left_ev_angstrom": 0.137, "without_the_dft_melt": {"electron_barrier_ev": 5.477, "hole_barrier_ev": 3.833}, "share_of_face_bonds_that_outlasted_the_dft_melt": 0.61, "share_of_insulator_bonds_that_outlasted_it": 0.73, "oxygen_oxygen_bonds": 0, "structure_from_learned_potential": {"lattice_angstrom": [[11.782, 0.0, 0.0], [0.0, 11.782, 0.0], [0.0, 0.0, 34.221]], "sites_fractional": [["Ga", 0.9982, 0.0024, 0.434], ["In", 0.2733, 0.2289, 0.4309], ["Ga", 0.0362, 0.4896, 0.4275], ["In", 0.2784, 0.8063, 0.439], ["Ga", 0.5258, 0.9687, 0.4286], ["In", 0.7015, 0.2101, 0.4305], ["Ga", 0.5319, 0.5535, 0.4251], ["In", 0.7797, 0.7587, 0.4181], ["As", 0.1379, 0.3599, 0.3863], ["As", 0.4162, 0.1233, 0.3879], ["As", 0.1217, 0.8886, 0.3895], ["As", 0.3824, 0.6533, 0.3883], ["As", 0.6202, 0.3882, 0.3898], ["As", 0.8814, 0.1349, 0.391], ["As", 0.6279, 0.8664, 0.3784], ["As", 0.9162, 0.6168, 0.3874], ["Ga", 0.9997, 0.2523, 0.3444], ["In", 0.259, 0.0093, 0.3456], ["Ga", 0.0156, 0.7608, 0.3443], ["In", 0.261, 0.5101, 0.3453], ["Ga", 0.5066, 0.2622, 0.3442], ["In", 0.759, 0.0104, 0.3429], ["Ga", 0.4978, 0.7492, 0.3408], ["In", 0.7573, 0.5023, 0.3449], ["As", 0.1151, 0.125, 0.3012], ["As", 0.385, 0.375, 0.3012], ["As", 0.1151, 0.625, 0.3012], ["As", 0.385, 0.875, 0.3012], ["As", 0.6151, 0.125, 0.3012], ["As", 0.885, 0.375, 0.3012], ["As", 0.6151, 0.625, 0.3012], ["As", 0.885, 0.875, 0.3012], ["Ga", 0.0, 0.0, 0.2582], ["In", 0.25, 0.25, 0.2582], ["Ga", 0.0, 0.5, 0.2582], ["In", 0.25, 0.75, 0.2582], ["Ga", 0.5, 0.0, 0.2582], ["In", 0.75, 0.25, 0.2582], ["Ga", 0.5, 0.5, 0.2582], ["In", 0.75, 0.75, 0.2582], ["As", 0.1151, 0.375, 0.2152], ["As", 0.385, 0.125, 0.2152], ["As", 0.1151, 0.875, 0.2152], ["As", 0.385, 0.625, 0.2152], ["As", 0.6151, 0.375, 0.2152], ["As", 0.885, 0.125, 0.2152], ["As", 0.6151, 0.875, 0.2152], ["As", 0.885, 0.625, 0.2152], ["Ga", 0.0, 0.25, 0.1721], ["In", 0.25, 0.0, 0.1721], ["Ga", 0.0, 0.75, 0.1721], ["In", 0.25, 0.5, 0.1721], ["Ga", 0.5, 0.25, 0.1721], ["In", 0.75, 0.0, 0.1721], ["Ga", 0.5, 0.75, 0.1721], ["In", 0.75, 0.5, 0.1721], ["As", 0.1151, 0.125, 0.1291], ["As", 0.385, 0.375, 0.1291], ["As", 0.1151, 0.625, 0.1291], ["As", 0.385, 0.875, 0.1291], ["As", 0.6151, 0.125, 0.1291], ["As", 0.885, 0.375, 0.1291], ["As", 0.6151, 0.625, 0.1291], ["As", 0.885, 0.875, 0.1291], ["Ga", 0.9928, 0.0006, 0.0882], ["In", 0.2463, 0.2594, 0.0874], ["Ga", 0.9967, 0.5077, 0.0867], ["In", 0.2509, 0.7444, 0.0864], ["Ga", 0.5021, 0.9997, 0.0887], ["In", 0.7475, 0.2495, 0.0855], ["Ga", 0.5024, 0.5, 0.086], ["In", 0.7541, 0.7401, 0.0848], ["As", 0.1117, 0.3845, 0.0456], ["As", 0.39, 0.1321, 0.0466], ["As", 0.0986, 0.8643, 0.048], ["As", 0.3762, 0.6073, 0.0421], ["As", 0.6239, 0.3834, 0.0395], ["As", 0.8702, 0.1082, 0.0445], ["As", 0.6103, 0.872, 0.0469], ["As", 0.8892, 0.6195, 0.0388], ["Ga", 0.9873, 0.2498, 0.0113], ["In", 0.2213, 0.0195, 0.0204], ["Ga", 0.9865, 0.7621, 0.9936], ["In", 0.2365, 0.4863, 0.9928], ["Ga", 0.5292, 0.2309, 0.0057], ["In", 0.7646, 0.9548, 0.9979], ["Ga", 0.4502, 0.7824, 0.0146], ["In", 0.7984, 0.4612, 0.994], ["O", 0.6369, 0.3902, 0.8958], ["O", 0.6928, 0.4877, 0.6375], ["Si", 0.3892, 0.0518, 0.6184], ["O", 0.4588, 0.3847, 0.8467], ["Si", 0.4698, 0.153, 0.701], ["Si", 0.7784, 0.096, 0.5482], ["O", 0.0551, 0.4913, 0.5551], ["Si", 0.7657, 0.9473, 0.4779], ["O", 0.1775, 0.7878, 0.7586], ["Si", 0.7659, 0.4681, 0.5256], ["O", 0.2612, 0.0249, 0.6028], ["O", 0.3229, 0.0564, 0.779], ["Si", 0.4213, 0.6221, 0.5035], ["O", 0.8525, 0.441, 0.8841], ["O", 0.8915, 0.2213, 0.8881], ["Si", 0.7035, 0.2205, 0.798], ["O", 0.5231, 0.0388, 0.7209], ["Si", 0.3526, 0.2985, 0.8519], ["O", 0.7736, 0.2795, 0.6295], ["O", 0.2472, 0.3619, 0.9521], ["O", 0.167, 0.1811, 0.9162], ["O", 0.0524, 0.3712, 0.9098], ["O", 0.8954, 0.111, 0.6554], ["Si", 0.9148, 0.6734, 0.8204], ["O", 0.3861, 0.5427, 0.5387], ["O", 0.4397, 0.68, 0.5929], ["O", 0.4435, 0.5371, 0.4675], ["O", 0.8971, 0.781, 0.8494], ["O", 0.1325, 0.5831, 0.7457], ["Si", 0.2951, 0.911, 0.9456], ["O", 0.6628, 0.0132, 0.4549], ["O", 0.9779, 0.0727, 0.9374], ["Si", 0.9486, 0.3441, 0.88], ["O", 0.258, 0.8062, 0.919], ["Si", 0.2378, 0.5306, 0.7711], ["O", 0.0685, 0.5091, 0.6265], ["O", 0.1803, 0.2061, 0.7439], ["Si", 0.1223, 0.1742, 0.5034], ["O", 0.5665, 0.6157, 0.8005], ["O", 0.7184, 0.9867, 0.6378], ["O", 0.759, 0.0923, 0.9283], ["O", 0.6668, 0.3969, 0.5033], ["Si", 0.6096, 0.7187, 0.6928], ["O", 0.0306, 0.9667, 0.7331], ["O", 0.3344, 0.855, 0.8055], ["O", 0.1092, 0.1554, 0.9922], ["O", 0.7167, 0.9038, 0.8387], ["Si", 0.7322, 0.4916, 0.9011], ["O", 0.0178, 0.7483, 0.7079], ["Si", 0.3683, 0.5569, 0.5853], ["O", 0.5359, 0.6985, 0.5113], ["Si", 0.637, 0.9627, 0.7229], ["O", 0.6361, 0.8052, 0.5985], ["O", 0.7166, 0.0859, 0.7957], ["O", 0.5197, 0.4501, 0.7437], ["O", 0.1739, 0.6108, 0.8924], ["O", 0.8946, 0.3253, 0.9795], ["O", 0.6207, 0.9616, 0.9633], ["O", 0.1449, 0.0916, 0.5404], ["Si", 0.2012, 0.7706, 0.5185], ["O", 0.3616, 0.5876, 0.7663], ["O", 0.014, 0.3427, 0.761], ["Si", 0.4621, 0.3023, 0.5833], ["O", 0.2468, 0.8836, 0.5422], ["O", 0.3195, 0.7138, 0.4959], ["O", 0.8261, 0.0387, 0.5068], ["O", 0.8678, 0.9096, 0.4472], ["Si", 0.0124, 0.418, 0.6541], ["O", 0.7119, 0.4189, 0.71], ["O", 0.5182, 0.991, 0.8135], ["O", 0.5731, 0.1835, 0.9592], ["O", 0.3491, 0.0134, 0.8563], ["O", 0.2805, 0.6201, 0.9595], ["O", 0.0509, 0.8877, 0.6528], ["Si", 0.0726, 0.7048, 0.7478], ["Si", 0.8064, 0.0183, 0.6724], ["O", 0.4047, 0.9177, 0.4524], ["O", 0.0803, 0.4824, 0.4766], ["O", 0.6334, 0.2668, 0.7613], ["Si", 0.8781, 0.0969, 0.9057], ["O", 0.0045, 0.1363, 0.7896], ["O", 0.5197, 0.725, 0.6571], ["O", 0.8648, 0.8501, 0.6039], ["O", 0.5573, 0.0577, 0.8951], ["Si", 0.9976, 0.8801, 0.6966], ["Si", 0.193, 0.686, 0.9318], ["O", 0.1782, 0.9836, 0.9571], ["O", 0.2423, 0.5819, 0.5986], ["O", 0.3467, 0.8716, 0.9879], ["O", 0.4841, 0.2981, 0.5358], ["Si", 0.7617, 0.508, 0.6781], ["O", 0.0498, 0.2879, 0.5162], ["Si", 0.888, 0.209, 0.6219], ["Si", 0.1988, 0.8379, 0.8016], ["Si", 0.0234, 0.4251, 0.516], ["O", 0.6902, 0.1947, 0.5356], ["O", 0.2353, 0.4052, 0.7523], ["O", 0.5537, 0.2627, 0.6921], ["O", 0.732, 0.0567, 0.7096], ["O", 0.7402, 0.5337, 0.9448], ["O", 0.0047, 0.3272, 0.8368], ["O", 0.6549, 0.9018, 0.7645], ["O", 0.9736, 0.7118, 0.78], ["Si", 0.1809, 0.322, 0.914], ["O", 0.8282, 0.274, 0.797], ["O", 0.8662, 0.9044, 0.688], ["O", 0.8768, 0.849, 0.975], ["Si", 0.6242, 0.0723, 0.9364], ["O", 0.8948, 0.4759, 0.6725], ["Si", 0.8548, 0.9083, 0.8405], ["O", 0.2084, 0.5384, 0.8175], ["O", 0.7411, 0.6038, 0.5189], ["O", 0.0344, 0.705, 0.605], ["Si", 0.4979, 0.578, 0.7606], ["Si", 0.6497, 0.9705, 0.8049], ["O", 0.0036, 0.5895, 0.8422], ["O", 0.3172, 0.2535, 0.8088], ["O", 0.892, 0.9996, 0.873], ["O", 0.6303, 0.2354, 0.8382], ["Si", 0.3002, 0.1874, 0.7671], ["O", 0.766, 0.4299, 0.5704], ["Si", 0.106, 0.5926, 0.5866], ["Si", 0.7362, 0.8998, 0.6017], ["O", 0.1417, 0.8133, 0.4781], ["Si", 0.6622, 0.6906, 0.4945], ["O", 0.0606, 0.1045, 0.4673], ["Si", 0.5935, 0.3608, 0.8522], ["Si", 0.0038, 0.8365, 0.6108], ["Si", 0.6771, 0.5736, 0.825], ["O", 0.2436, 0.2194, 0.487], ["O", 0.7159, 0.984, 0.5646], ["O", 0.8865, 0.4365, 0.5063], ["O", 0.9044, 0.943, 0.7979], ["O", 0.8734, 0.1478, 0.5781], ["Si", 0.4214, 0.0734, 0.8903], ["O", 0.4521, 0.9214, 0.615], ["O", 0.7237, 0.6391, 0.6881], ["O", 0.0924, 0.3702, 0.6906], ["Si", 0.0166, 0.0025, 0.7796], ["O", 0.3987, 0.2061, 0.8836], ["O", 0.0625, 0.9245, 0.5803], ["O", 0.687, 0.5948, 0.872], ["Si", 0.6001, 0.2763, 0.512], ["O", 0.4232, 0.171, 0.594], ["O", 0.538, 0.6712, 0.7292], ["O", 0.9878, 0.3005, 0.628], ["O", 0.7215, 0.8182, 0.4907], ["O", 0.4039, 0.1005, 0.6629], ["Si", 0.6023, 0.351, 0.726], ["O", 0.2448, 0.3535, 0.8734], ["O", 0.3734, 0.0111, 0.9293], ["O", 0.1249, 0.9541, 0.8043], ["Si", 0.3832, 0.9807, 0.8121], ["Si", 0.1379, 0.6193, 0.8473], ["O", 0.586, 0.3209, 0.6011], ["O", 0.1582, 0.7507, 0.835], ["Si", 0.7038, 0.3803, 0.6092], ["O", 0.6653, 0.437, 0.821], ["O", 0.3965, 0.4201, 0.5971], ["O", 0.3919, 0.2138, 0.7336], ["O", 0.0756, 0.7104, 0.9544], ["Si", 0.1277, 0.333, 0.7345], ["O", 0.7954, 0.6186, 0.8069], ["Si", 0.5056, 0.7869, 0.6151], ["O", 0.6561, 0.6468, 0.4481], ["O", 0.6419, 0.8516, 0.6957], ["Si", 0.1809, 0.9822, 0.5668], ["Si", 0.9642, 0.267, 0.7965], ["O", 0.5743, 0.2239, 0.4695], ["Si", 0.1063, 0.1022, 0.9481], ["O", 0.1403, 0.6781, 0.5442]]}, "structure_after_r2scan_melt": {"lattice_angstrom": [[11.782, 0.0, 0.0], [0.0, 11.782, 0.0], [0.0, 0.0, 34.221]], "sites_fractional": [["Ga", 0.0083, 0.0065, 0.4264], ["In", 0.2291, 0.2425, 0.4229], ["Ga", 0.9815, 0.4941, 0.4135], ["In", 0.2594, 0.809, 0.4456], ["Ga", 0.5075, 0.9752, 0.4342], ["In", 0.713, 0.2214, 0.4333], ["Ga", 0.4896, 0.4602, 0.4263], ["In", 0.7787, 0.764, 0.4369], ["As", 0.1168, 0.3811, 0.3807], ["As", 0.3555, 0.1305, 0.3738], ["As", 0.1147, 0.8648, 0.3896], ["As", 0.3839, 0.6319, 0.3982], ["As", 0.6237, 0.3626, 0.3844], ["As", 0.8822, 0.1342, 0.3912], ["As", 0.6325, 0.8691, 0.3921], ["As", 0.8789, 0.6422, 0.3841], ["Ga", 0.9944, 0.246, 0.3425], ["In", 0.2325, 0.9796, 0.3399], ["Ga", 0.0015, 0.752, 0.3414], ["In", 0.2646, 0.5182, 0.3447], ["Ga", 0.4995, 0.2501, 0.3412], ["In", 0.7513, 0.0052, 0.3456], ["Ga", 0.4993, 0.7446, 0.3489], ["In", 0.7522, 0.5023, 0.3435], ["As", 0.1151, 0.125, 0.3012], ["As", 0.385, 0.375, 0.3012], ["As", 0.1151, 0.625, 0.3012], ["As", 0.385, 0.875, 0.3012], ["As", 0.6151, 0.125, 0.3012], ["As", 0.885, 0.375, 0.3012], ["As", 0.6151, 0.625, 0.3012], ["As", 0.885, 0.875, 0.3012], ["Ga", 0.0, 0.0, 0.2582], ["In", 0.25, 0.25, 0.2582], ["Ga", 0.0, 0.5, 0.2582], ["In", 0.25, 0.75, 0.2582], ["Ga", 0.5, 0.0, 0.2582], ["In", 0.75, 0.25, 0.2582], ["Ga", 0.5, 0.5, 0.2582], ["In", 0.75, 0.75, 0.2582], ["As", 0.1151, 0.375, 0.2152], ["As", 0.385, 0.125, 0.2152], ["As", 0.1151, 0.875, 0.2152], ["As", 0.385, 0.625, 0.2152], ["As", 0.6151, 0.375, 0.2152], ["As", 0.885, 0.125, 0.2152], ["As", 0.6151, 0.875, 0.2152], ["As", 0.885, 0.625, 0.2152], ["Ga", 0.0, 0.25, 0.1721], ["In", 0.25, 0.0, 0.1721], ["Ga", 0.0, 0.75, 0.1721], ["In", 0.25, 0.5, 0.1721], ["Ga", 0.5, 0.25, 0.1721], ["In", 0.75, 0.0, 0.1721], ["Ga", 0.5, 0.75, 0.1721], ["In", 0.75, 0.5, 0.1721], ["As", 0.1151, 0.125, 0.1291], ["As", 0.385, 0.375, 0.1291], ["As", 0.1151, 0.625, 0.1291], ["As", 0.385, 0.875, 0.1291], ["As", 0.6151, 0.125, 0.1291], ["As", 0.885, 0.375, 0.1291], ["As", 0.6151, 0.625, 0.1291], ["As", 0.885, 0.875, 0.1291], ["Ga", 0.0131, 0.989, 0.0867], ["In", 0.2513, 0.2485, 0.0855], ["Ga", 0.0011, 0.5034, 0.0882], ["In", 0.2452, 0.7496, 0.084], ["Ga", 0.4995, 0.0059, 0.0844], ["In", 0.7368, 0.2538, 0.0839], ["Ga", 0.5109, 0.494, 0.0822], ["In", 0.743, 0.7546, 0.0877], ["As", 0.1227, 0.3946, 0.0457], ["As", 0.3853, 0.1353, 0.0391], ["As", 0.1019, 0.8604, 0.0407], ["As", 0.3848, 0.6148, 0.0416], ["As", 0.6045, 0.3682, 0.0333], ["As", 0.8903, 0.1196, 0.0515], ["As", 0.6209, 0.8871, 0.0442], ["As", 0.8657, 0.6087, 0.0482], ["Ga", 0.9939, 0.259, 0.0142], ["In", 0.2608, 0.9806, 0.0087], ["Ga", 0.8988, 0.7129, 0.9909], ["In", 0.2529, 0.497, 0.9933], ["Ga", 0.4347, 0.2389, 0.9746], ["In", 0.7902, 0.9821, 0.0026], ["Ga", 0.4671, 0.7852, 0.0129], ["In", 0.7873, 0.4537, 0.9986], ["O", 0.6933, 0.5726, 0.8701], ["O", 0.6102, 0.5325, 0.6085], ["Si", 0.3492, 0.1697, 0.6162], ["O", 0.5347, 0.3963, 0.8677], ["Si", 0.4749, 0.2143, 0.6916], ["Si", 0.8646, 0.1748, 0.5131], ["O", 0.1187, 0.3303, 0.5578], ["Si", 0.8892, 0.92, 0.5032], ["O", 0.21, 0.8084, 0.7261], ["Si", 0.6204, 0.606, 0.4885], ["O", 0.2231, 0.2088, 0.6045], ["O", 0.5186, 0.1129, 0.786], ["Si", 0.24, 0.6709, 0.5223], ["O", 0.9438, 0.5098, 0.8878], ["O", 0.93, 0.2915, 0.8934], ["Si", 0.749, 0.327, 0.7847], ["O", 0.3717, 0.9237, 0.7688], ["Si", 0.4363, 0.305, 0.8576], ["O", 0.6963, 0.4207, 0.5449], ["O", 0.3065, 0.3527, 0.9577], ["O", 0.1686, 0.2027, 0.9162], ["O", 0.1256, 0.4088, 0.9076], ["O", 0.7176, 0.1705, 0.6183], ["Si", 0.0745, 0.8818, 0.7877], ["O", 0.1601, 0.7428, 0.5514], ["O", 0.355, 0.0356, 0.6229], ["O", 0.1141, 0.4161, 0.4899], ["O", 0.9871, 0.9434, 0.8165], ["O", 0.4173, 0.6616, 0.7662], ["Si", 0.215, 0.9335, 0.9105], ["O", 0.5443, 0.1314, 0.4451], ["O", 0.7547, 0.1651, 0.9125], ["Si", 0.0139, 0.3933, 0.8801], ["O", 0.0373, 0.6748, 0.9322], ["Si", 0.1604, 0.5431, 0.7521], ["O", 0.9207, 0.4459, 0.5306], ["O", 0.2889, 0.1529, 0.7856], ["Si", 0.2166, 0.0665, 0.4866], ["O", 0.7528, 0.7463, 0.8188], ["O", 0.6698, 0.9608, 0.5864], ["O", 0.9211, 0.0816, 0.8684], ["O", 0.5809, 0.4892, 0.4677], ["Si", 0.511, 0.7708, 0.6779], ["O", 0.1489, 0.9943, 0.7663], ["O", 0.535, 0.8016, 0.8096], ["O", 0.1163, 0.178, 0.993], ["O", 0.0987, 0.9477, 0.8852], ["Si", 0.9213, 0.6178, 0.9149], ["O", 0.0439, 0.1085, 0.5787], ["Si", 0.1936, 0.411, 0.5292], ["O", 0.3632, 0.7335, 0.5225], ["Si", 0.6152, 0.9902, 0.7016], ["O", 0.5563, 0.844, 0.537], ["O", 0.7249, 0.1914, 0.792], ["O", 0.5026, 0.484, 0.7272], ["O", 0.1644, 0.6467, 0.8702], ["O", 0.903, 0.3396, 0.9816], ["O", 0.6749, 0.0892, 0.9806], ["O", 0.1957, 0.1295, 0.5281], ["Si", 0.0334, 0.7772, 0.5622], ["O", 0.2805, 0.5247, 0.7296], ["O", 0.2218, 0.859, 0.6386], ["Si", 0.4288, 0.3019, 0.5451], ["O", 0.0384, 0.858, 0.5997], ["O", 0.1994, 0.6772, 0.4778], ["O", 0.9217, 0.0498, 0.5089], ["O", 0.9012, 0.8978, 0.4562], ["Si", 0.8193, 0.4604, 0.5623], ["O", 0.6796, 0.5035, 0.6816], ["O", 0.6794, 0.9733, 0.814], ["O", 0.5648, 0.2547, 0.9464], ["O", 0.3332, 0.9833, 0.8921], ["O", 0.2227, 0.8025, 0.9212], ["O", 0.2986, 0.9852, 0.6952], ["Si", 0.0835, 0.7606, 0.7183], ["Si", 0.7345, 0.0317, 0.6215], ["O", 0.4054, 0.3219, 0.4423], ["O", 0.9131, 0.4268, 0.4536], ["O", 0.6925, 0.3736, 0.7454], ["Si", 0.8884, 0.1653, 0.9052], ["O", 0.0695, 0.2183, 0.775], ["O", 0.4369, 0.849, 0.6484], ["O", 0.7413, 0.7496, 0.5711], ["O", 0.5572, 0.0461, 0.916], ["Si", 0.2802, 0.9249, 0.7379], ["Si", 0.1708, 0.6762, 0.917], ["O", 0.1746, 0.0055, 0.9506], ["O", 0.23, 0.5401, 0.5388], ["O", 0.3796, 0.8758, 0.9856], ["O", 0.4996, 0.2465, 0.5092], ["Si", 0.6764, 0.5912, 0.6454], ["O", 0.1276, 0.1088, 0.4508], ["Si", 0.827, 0.2449, 0.6037], ["Si", 0.461, 0.6864, 0.8091], ["Si", 0.9779, 0.3868, 0.4929], ["O", 0.7487, 0.647, 0.4796], ["O", 0.0853, 0.4315, 0.7588], ["O", 0.5741, 0.3077, 0.6858], ["O", 0.6996, 0.988, 0.6641], ["O", 0.8513, 0.5923, 0.9556], ["O", 0.0463, 0.3743, 0.8342], ["O", 0.6802, 0.03, 0.7409], ["O", 0.0079, 0.8177, 0.753], ["Si", 0.2358, 0.327, 0.9162], ["O", 0.8853, 0.345, 0.78], ["O", 0.8694, 0.005, 0.614], ["O", 0.8602, 0.8475, 0.9736], ["Si", 0.6405, 0.1386, 0.9389], ["O", 0.8025, 0.6257, 0.631], ["Si", 0.0315, 0.0187, 0.8528], ["O", 0.1836, 0.5978, 0.7946], ["O", 0.5397, 0.7107, 0.4739], ["O", 0.0602, 0.0167, 0.6502], ["Si", 0.4064, 0.5815, 0.7287], ["Si", 0.6504, 0.0767, 0.7839], ["O", 0.0855, 0.6256, 0.7239], ["O", 0.4294, 0.307, 0.8099], ["O", 0.9693, 0.1175, 0.9409], ["O", 0.6992, 0.4057, 0.8189], ["Si", 0.4155, 0.2022, 0.7789], ["O", 0.5813, 0.5985, 0.5346], ["Si", 0.8252, 0.6457, 0.5845], ["Si", 0.6818, 0.8617, 0.5541], ["O", 0.9733, 0.8369, 0.5254], ["Si", 0.4726, 0.7948, 0.5037], ["O", 0.2108, 0.934, 0.4859], ["Si", 0.6147, 0.4869, 0.8443], ["Si", 0.9799, 0.0834, 0.6198], ["Si", 0.7426, 0.7028, 0.865], ["O", 0.3352, 0.131, 0.4712], ["O", 0.758, 0.8999, 0.5163], ["O", 0.9705, 0.2507, 0.4971], ["O", 0.1276, 0.1042, 0.8352], ["O", 0.843, 0.2052, 0.5588], ["Si", 0.4292, 0.0811, 0.9053], ["O", 0.5217, 0.0857, 0.6913], ["O", 0.6133, 0.7072, 0.6567], ["O", 0.0375, 0.8012, 0.6756], ["Si", 0.159, 0.1236, 0.7898], ["O", 0.4474, 0.173, 0.8695], ["O", 0.9313, 0.2083, 0.632], ["O", 0.86, 0.7115, 0.888], ["Si", 0.4495, 0.2113, 0.4675], ["O", 0.4249, 0.2061, 0.5786], ["O", 0.4281, 0.6716, 0.6935], ["O", 0.8309, 0.3814, 0.6018], ["O", 0.7512, 0.1886, 0.4883], ["O", 0.3849, 0.2314, 0.6567], ["Si", 0.6135, 0.418, 0.7104], ["O", 0.3201, 0.3462, 0.8796], ["O", 0.3696, 0.133, 0.9439], ["O", 0.6541, 0.8089, 0.8753], ["Si", 0.6517, 0.8441, 0.8278], ["Si", 0.2161, 0.6871, 0.8285], ["O", 0.4814, 0.4147, 0.5641], ["O", 0.3508, 0.699, 0.8369], ["Si", 0.5907, 0.493, 0.5637], ["O", 0.531, 0.5744, 0.8217], ["O", 0.3106, 0.3403, 0.5237], ["O", 0.4133, 0.2404, 0.7331], ["O", 0.2416, 0.5915, 0.9436], ["Si", 0.0879, 0.8823, 0.642], ["O", 0.1606, 0.8075, 0.8125], ["Si", 0.3299, 0.9341, 0.6527], ["O", 0.4302, 0.8913, 0.472], ["O", 0.5654, 0.8625, 0.7076], ["Si", 0.1442, 0.1942, 0.5659], ["Si", 0.021, 0.3444, 0.7881], ["O", 0.3904, 0.0012, 0.3999], ["Si", 0.1049, 0.1291, 0.95], ["O", 0.9565, 0.6707, 0.5764]]}, "structure_after_r2scan": {"lattice_angstrom": [[11.782, 0.0, 0.0], [0.0, 11.782, 0.0], [0.0, 0.0, 34.221]], "sites_fractional": [["Ga", 0.0029, 0.0082, 0.4277], ["In", 0.2282, 0.2415, 0.423], ["Ga", 0.982, 0.4971, 0.4147], ["In", 0.2511, 0.8101, 0.4478], ["Ga", 0.5011, 0.9746, 0.4354], ["In", 0.7087, 0.2217, 0.4347], ["Ga", 0.4799, 0.4624, 0.427], ["In", 0.7779, 0.7659, 0.4374], ["As", 0.1146, 0.3806, 0.3818], ["As", 0.3525, 0.1262, 0.3745], ["As", 0.1119, 0.8677, 0.3904], ["As", 0.3772, 0.633, 0.3979], ["As", 0.6139, 0.3614, 0.3854], ["As", 0.8776, 0.1343, 0.3909], ["As", 0.6288, 0.8685, 0.3932], ["As", 0.8778, 0.6413, 0.3843], ["Ga", 0.9941, 0.2462, 0.3429], ["In", 0.2299, 0.9791, 0.3395], ["Ga", 0.0025, 0.7518, 0.3423], ["In", 0.2635, 0.5163, 0.3451], ["Ga", 0.4988, 0.2452, 0.3418], ["In", 0.7513, 0.0009, 0.3458], ["Ga", 0.4971, 0.7419, 0.3488], ["In", 0.7465, 0.497, 0.3439], ["As", 0.1151, 0.125, 0.3012], ["As", 0.385, 0.375, 0.3012], ["As", 0.1151, 0.625, 0.3012], ["As", 0.385, 0.875, 0.3012], ["As", 0.6151, 0.125, 0.3012], ["As", 0.885, 0.375, 0.3012], ["As", 0.6151, 0.625, 0.3012], ["As", 0.885, 0.875, 0.3012], ["Ga", 0.0, 0.0, 0.2582], ["In", 0.25, 0.25, 0.2582], ["Ga", 0.0, 0.5, 0.2582], ["In", 0.25, 0.75, 0.2582], ["Ga", 0.5, 0.0, 0.2582], ["In", 0.75, 0.25, 0.2582], ["Ga", 0.5, 0.5, 0.2582], ["In", 0.75, 0.75, 0.2582], ["As", 0.1151, 0.375, 0.2152], ["As", 0.385, 0.125, 0.2152], ["As", 0.1151, 0.875, 0.2152], ["As", 0.385, 0.625, 0.2152], ["As", 0.6151, 0.375, 0.2152], ["As", 0.885, 0.125, 0.2152], ["As", 0.6151, 0.875, 0.2152], ["As", 0.885, 0.625, 0.2152], ["Ga", 0.0, 0.25, 0.1721], ["In", 0.25, 0.0, 0.1721], ["Ga", 0.0, 0.75, 0.1721], ["In", 0.25, 0.5, 0.1721], ["Ga", 0.5, 0.25, 0.1721], ["In", 0.75, 0.0, 0.1721], ["Ga", 0.5, 0.75, 0.1721], ["In", 0.75, 0.5, 0.1721], ["As", 0.1151, 0.125, 0.1291], ["As", 0.385, 0.375, 0.1291], ["As", 0.1151, 0.625, 0.1291], ["As", 0.385, 0.875, 0.1291], ["As", 0.6151, 0.125, 0.1291], ["As", 0.885, 0.375, 0.1291], ["As", 0.6151, 0.625, 0.1291], ["As", 0.885, 0.875, 0.1291], ["Ga", 0.01, 0.992, 0.0865], ["In", 0.2505, 0.2521, 0.0849], ["Ga", 0.0047, 0.5017, 0.0883], ["In", 0.2435, 0.7522, 0.0838], ["Ga", 0.5019, 0.0075, 0.0849], ["In", 0.7394, 0.2543, 0.0827], ["Ga", 0.5121, 0.4932, 0.0836], ["In", 0.7465, 0.7504, 0.0877], ["As", 0.1239, 0.3941, 0.0446], ["As", 0.3887, 0.1374, 0.0402], ["As", 0.0993, 0.8625, 0.0399], ["As", 0.3855, 0.6153, 0.0428], ["As", 0.604, 0.3691, 0.0342], ["As", 0.8896, 0.12, 0.0495], ["As", 0.6244, 0.8832, 0.0449], ["As", 0.8733, 0.6094, 0.0478], ["Ga", 0.996, 0.2609, 0.0123], ["In", 0.2607, 0.9832, 0.0087], ["Ga", 0.9111, 0.7164, 0.9905], ["In", 0.2584, 0.4982, 0.9928], ["Ga", 0.4381, 0.238, 0.9759], ["In", 0.7916, 0.978, 0.0024], ["Ga", 0.4672, 0.7858, 0.0152], ["In", 0.7889, 0.4548, 0.999], ["O", 0.6915, 0.5739, 0.8712], ["O", 0.6067, 0.5369, 0.6089], ["Si", 0.3521, 0.1713, 0.6186], ["O", 0.5364, 0.3952, 0.8697], ["Si", 0.4738, 0.2182, 0.6937], ["Si", 0.8569, 0.1747, 0.5148], ["O", 0.1133, 0.3274, 0.5621], ["Si", 0.8857, 0.9233, 0.5053], ["O", 0.2146, 0.8079, 0.727], ["Si", 0.6141, 0.6068, 0.4881], ["O", 0.2228, 0.194, 0.6064], ["O", 0.5156, 0.1174, 0.7892], ["Si", 0.2337, 0.6678, 0.5241], ["O", 0.9436, 0.5076, 0.8877], ["O", 0.9292, 0.29, 0.8917], ["Si", 0.7507, 0.3276, 0.7852], ["O", 0.3765, 0.9281, 0.7682], ["Si", 0.4317, 0.3093, 0.859], ["O", 0.6906, 0.4199, 0.5472], ["O", 0.3079, 0.3502, 0.9581], ["O", 0.1765, 0.2016, 0.9158], ["O", 0.1228, 0.405, 0.9095], ["O", 0.7036, 0.1667, 0.6176], ["Si", 0.0746, 0.8796, 0.7879], ["O", 0.1566, 0.7419, 0.5537], ["O", 0.3702, 0.0373, 0.6236], ["O", 0.1086, 0.4134, 0.4935], ["O", 0.9855, 0.9381, 0.8167], ["O", 0.4162, 0.6614, 0.7671], ["Si", 0.2146, 0.9314, 0.9107], ["O", 0.5343, 0.1302, 0.4476], ["O", 0.757, 0.1609, 0.9129], ["Si", 0.0138, 0.3918, 0.8805], ["O", 0.0383, 0.6729, 0.9337], ["Si", 0.1636, 0.5383, 0.7538], ["O", 0.9148, 0.4434, 0.5346], ["O", 0.2882, 0.1549, 0.7853], ["Si", 0.2023, 0.0699, 0.488], ["O", 0.7521, 0.7495, 0.8199], ["O", 0.6579, 0.9566, 0.5879], ["O", 0.9193, 0.0796, 0.868], ["O", 0.5766, 0.4902, 0.4674], ["Si", 0.5053, 0.7702, 0.6793], ["O", 0.1506, 0.9907, 0.7666], ["O", 0.5339, 0.7985, 0.8116], ["O", 0.1193, 0.1778, 0.992], ["O", 0.1002, 0.9421, 0.8844], ["Si", 0.9223, 0.6147, 0.9158], ["O", 0.0369, 0.1092, 0.5831], ["Si", 0.1881, 0.4088, 0.5327], ["O", 0.3607, 0.7261, 0.5254], ["Si", 0.61, 0.9906, 0.7033], ["O", 0.5515, 0.8408, 0.5362], ["O", 0.722, 0.1937, 0.793], ["O", 0.5055, 0.4834, 0.7295], ["O", 0.1589, 0.6495, 0.871], ["O", 0.9023, 0.3393, 0.9806], ["O", 0.6734, 0.077, 0.9781], ["O", 0.1819, 0.131, 0.5296], ["Si", 0.03, 0.7784, 0.5642], ["O", 0.284, 0.5173, 0.7315], ["O", 0.2171, 0.8769, 0.6366], ["Si", 0.425, 0.3054, 0.5467], ["O", 0.0278, 0.8604, 0.6015], ["O", 0.1935, 0.6729, 0.4794], ["O", 0.9206, 0.0526, 0.5125], ["O", 0.8981, 0.9027, 0.4577], ["Si", 0.8124, 0.46, 0.5656], ["O", 0.6778, 0.5072, 0.6821], ["O", 0.6728, 0.9763, 0.8169], ["O", 0.5696, 0.2516, 0.9473], ["O", 0.3322, 0.9822, 0.8932], ["O", 0.2251, 0.8008, 0.9222], ["O", 0.2958, 0.9888, 0.696], ["Si", 0.0887, 0.7569, 0.7189], ["Si", 0.7226, 0.0284, 0.6216], ["O", 0.3979, 0.324, 0.4448], ["O", 0.9135, 0.4451, 0.4572], ["O", 0.6987, 0.372, 0.7441], ["Si", 0.8901, 0.1647, 0.9042], ["O", 0.0706, 0.2143, 0.7759], ["O", 0.4276, 0.8448, 0.6505], ["O", 0.7408, 0.7505, 0.5717], ["O", 0.5574, 0.0477, 0.9126], ["Si", 0.2811, 0.9255, 0.7385], ["Si", 0.1716, 0.6749, 0.9179], ["O", 0.1729, 0.0033, 0.9501], ["O", 0.2261, 0.5379, 0.5421], ["O", 0.3756, 0.8682, 0.9872], ["O", 0.4936, 0.2464, 0.511], ["Si", 0.672, 0.5946, 0.6461], ["O", 0.1155, 0.1113, 0.452], ["Si", 0.814, 0.2435, 0.6049], ["Si", 0.4602, 0.6841, 0.8104], ["Si", 0.971, 0.3913, 0.4956], ["O", 0.7413, 0.6516, 0.4802], ["O", 0.0885, 0.4258, 0.7605], ["O", 0.5738, 0.3095, 0.6856], ["O", 0.6923, 0.9867, 0.6651], ["O", 0.8519, 0.5939, 0.9564], ["O", 0.051, 0.3727, 0.8349], ["O", 0.6754, 0.0295, 0.7426], ["O", 0.0109, 0.816, 0.7527], ["Si", 0.2359, 0.3278, 0.9168], ["O", 0.8873, 0.3415, 0.7835], ["O", 0.856, 0.0041, 0.6129], ["O", 0.864, 0.8477, 0.9732], ["Si", 0.6405, 0.1347, 0.9379], ["O", 0.7992, 0.6313, 0.633], ["Si", 0.0299, 0.0151, 0.853], ["O", 0.1856, 0.5913, 0.7967], ["O", 0.5284, 0.7073, 0.4732], ["O", 0.043, 0.0137, 0.6544], ["Si", 0.4075, 0.5791, 0.7304], ["Si", 0.6466, 0.0788, 0.786], ["O", 0.0903, 0.6223, 0.7255], ["O", 0.4233, 0.3104, 0.8113], ["O", 0.9741, 0.1179, 0.9388], ["O", 0.6986, 0.4099, 0.8186], ["Si", 0.4144, 0.2053, 0.7807], ["O", 0.5823, 0.6028, 0.5347], ["Si", 0.8227, 0.6464, 0.5863], ["Si", 0.6763, 0.8609, 0.5545], ["O", 0.9699, 0.8389, 0.5274], ["Si", 0.4651, 0.7905, 0.5041], ["O", 0.1998, 0.9362, 0.4876], ["Si", 0.6139, 0.4859, 0.8453], ["Si", 0.9668, 0.0813, 0.6226], ["Si", 0.7419, 0.7027, 0.8656], ["O", 0.3215, 0.1366, 0.4725], ["O", 0.7542, 0.9038, 0.5175], ["O", 0.9524, 0.2565, 0.4957], ["O", 0.128, 0.097, 0.8352], ["O", 0.8357, 0.2087, 0.5596], ["Si", 0.4246, 0.0809, 0.9061], ["O", 0.5173, 0.0881, 0.693], ["O", 0.6089, 0.7116, 0.6564], ["O", 0.0434, 0.794, 0.6763], ["Si", 0.1602, 0.1201, 0.7905], ["O", 0.4358, 0.1772, 0.8716], ["O", 0.9152, 0.2039, 0.6349], ["O", 0.8594, 0.7086, 0.8891], ["Si", 0.4402, 0.2115, 0.4695], ["O", 0.4267, 0.2162, 0.5821], ["O", 0.4262, 0.6667, 0.6944], ["O", 0.8179, 0.3804, 0.6053], ["O", 0.7425, 0.1779, 0.4898], ["O", 0.3814, 0.2343, 0.6591], ["Si", 0.614, 0.4188, 0.7109], ["O", 0.3174, 0.3554, 0.8801], ["O", 0.3715, 0.1269, 0.9466], ["O", 0.6553, 0.8091, 0.8764], ["Si", 0.6509, 0.8455, 0.8294], ["Si", 0.2143, 0.6852, 0.8296], ["O", 0.4729, 0.4237, 0.5624], ["O", 0.3485, 0.6979, 0.8375], ["Si", 0.5867, 0.4968, 0.5643], ["O", 0.5306, 0.5704, 0.8217], ["O", 0.3029, 0.3352, 0.5273], ["O", 0.4209, 0.2486, 0.7359], ["O", 0.245, 0.5889, 0.9429], ["Si", 0.0832, 0.8845, 0.6434], ["O", 0.1611, 0.8038, 0.8129], ["Si", 0.3291, 0.9385, 0.6529], ["O", 0.4205, 0.8886, 0.473], ["O", 0.5588, 0.8633, 0.7093], ["Si", 0.1381, 0.1913, 0.5695], ["Si", 0.023, 0.3394, 0.7896], ["O", 0.3871, 0.9991, 0.4007], ["Si", 0.109, 0.1292, 0.9488], ["O", 0.9546, 0.6703, 0.5766]]}, "definitions": "The barrier for holes is the channel's valence edge less the insulator's, and that for electrons is the insulator's conduction edge less the channel's. By our own rule, the glass's valence edge passes over one filled level for every 20 anions, which in oxides usually puts it 0.2 to 0.7 eV under the highest, and with nitrogen can put it further. Its conduction edge passes over up to as many empty levels that are spread over fewer than ten atoms.", "run_times": ["r²SCAN and HSE06 on the channel's crystal in our DFT code (8 atoms): 279 s on 16 vCPUs (AMD EPYC).", "melt, quench and vibrations of the glass with PET-MAD, 6 runs (117 atoms): 2,438 to 2,602 s each on 4 vCPUs (AMD EPYC).", "r²SCAN relaxation of the glass in our DFT code, 6 runs (117 atoms): 114 to 294 s each on 16 vCPUs (AMD EPYC, Intel Xeon).", "levels of the glass in our DFT code, once with HSE06 and twice with dielectric-dependent PBE0, 6 runs (117 atoms): 205 to 374 s each on 16 vCPUs (AMD EPYC, Intel Xeon).", "melt and quench of the insulator on the channel with PET-MAD, 4 runs (259 atoms): 742 to 1,408 s each on 16 vCPUs (AMD EPYC, Intel Xeon).", "r²SCAN dynamics of the stack in our DFT code, 156 runs (259 atoms): 1,006 to 3,681 s each on 16 vCPUs (AMD EPYC, Intel Xeon).", "r²SCAN relaxation of the stack in our DFT code, 8 runs (259 atoms): 210 to 949 s each on 16 vCPUs (AMD EPYC, Intel Xeon)."]}